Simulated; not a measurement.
{"formula": "SrHfGe2O7", "space_group": "C2", "property": "surface energy and band edges", "of": {"face": "(1 0 0)", "termination": "GeO, with O at 0.29 Å beneath it as cut"}, "method": {"name": "r²SCAN on a slab, with HSE06 for the band edges that are marked so", "program": "dft", "known_error": "In our tests on ten faces, ionisation energies were on average 0.4 eV off in HSE06 and 0.8 in r²SCAN, and up to 1.1 and 1.7 too low (MgO), and seven faces' affinities 0.3 and 0.4 eV off on average, and up to 0.9 and 1.2; the surface energy is untested."}, "notes": ["The band edges are the crystal's own, and leave out the face's states in the gap.", "The cut breaks 9.3 Ge–O (1.73 to 1.75 Å) and 9.3 Sr–O (2.40 to 2.82 Å) bonds per nm², for the two new faces together.", "The slab is bare and stoichiometric. A learned potential (PET-OMat) chose its cut and starting positions, from which r²SCAN relaxed it, with its middle held. A reconstruction may have been missed.", "The values leave out spin–orbit coupling.", "The remaining notes are on the crystal's structure and ground state.", "The gap in r²SCAN is typically 20 to 30% too narrow, by our tests."], "caution": "Some of these results are doubtful; see the notes after them.", "values": {"surface_energy_J_per_m2": 1.39, "ionisation_energy_eV": 8.08, "electron_affinity_eV": 3.54, "ionisation_energy_hse06_eV": 8.94, "electron_affinity_hse06_eV": 3.25, "gap_at_face_eV": 3.68, "filled_surface_states_above_valence_top_eV": 0.86, "tensile_surface_stress_averaged_over_directions_N_per_m": -1.4, "outer_atoms_move_out_from_slab_middle_A": {"Ge": -1.15, "O": -0.18}}, "structure": {"cell": {"a": 7.2, "b": 8.835, "c": 4.846, "beta": 100.15}, "sites": [["Sr", "2a", 0, 0, 0], ["Hf", "2a", 0, 0.5949, 0], ["Ge", "4c", 0.2165, 0.2713, 0.4275], ["O", "2b", 0, 0.1935, 0.5], ["O", "4c", 0.1224, 0.7771, 0.2628], ["O", "4c", 0.1758, 0.439, 0.235], ["O", "4c", 0.2169, 0.6284, 0.7846]], "relaxed_in": "r²SCAN", "starting_structure": "a calculated one from the Open Quantum Materials Database", "slab": {"atoms": 55, "thickness_A": 17.7, "surface_cell": {"a": 4.85, "b": 8.84, "gamma": 90.0}}}, "ground_state": {"method": "r²SCAN", "program": "dft", "energy_above_hull_meV_per_atom": 10, "magnetic_order": "none"}, "notes_on_the_results": {"notes": ["Relaxing forms new Ge–O bonds of 1.70 Å in place of severed ones.", "It moves Ge atoms by up to 2.0 Å, so the values are of a face that has rearranged, and may no longer end as it was cut.", "Another cut of this face, which the learned potential puts about as low or lower, wasn't calculated to the end or failed a check."]}, "run_times": {"this_property": ["The learned potential PET-OMat, first guess at the structure, which DFT may not use (11 atoms): 12 s on 4 vCPUs (AMD EPYC).", "The learned potential PET-OMat, screening and relaxations of candidate slabs, 5 runs (at most 128 atoms): from 2.1 min (1 face) to 17 min (12 faces) on 16 vCPUs (AMD EPYC), summing to 28 min.", "r²SCAN single point, 25 runs: from 14 s (33 atoms, 9 k-points, cell with vacuum) to 3.9 min (66 atoms, 70 k-points, cell with vacuum) on 16 vCPUs (AMD EPYC), summing to 31 min.", "r²SCAN single point, 7 runs: from 12 s (11 atoms, 90 k-points) to 33 s (22 atoms, 60 k-points) on 4 vCPUs (AMD EPYC), summing to 2.6 min.", "r²SCAN relaxation in a fixed cell, 7 runs (cell with vacuum): from 27 s (33 atoms, 9 k-points, 6 steps) to 66 s (55 atoms, 9 k-points, 8 steps) on 16 vCPUs (AMD EPYC), summing to 5.0 min.", "r²SCAN single point with band energies, 3 runs (55 atoms, cell with vacuum): from 65 s to 96 s (both of those: 20 k-points, bands at 29 k-points) on 16 vCPUs (AMD EPYC), summing to 3.8 min.", "r²SCAN single point with band energies, 2 runs (11 atoms, bands at 1 k-point): 10 s (36 k-points) and 12 s (54 k-points) on 4 vCPUs (AMD EPYC).", "HSE06 single point with band energies (11 atoms, 36 k-points, bands at 2 k-points): 12 s on 16 vCPUs (AMD EPYC).", "HSE06 single point, 3 runs (33 atoms, cell with vacuum): from 61 s (6 k-points) to 73 s (9 k-points) on 16 vCPUs (AMD EPYC), summing to 3.4 min.", "Together these used 19 vCPU-hours.", "These runs were for 8 cuts of its faces together."]}}